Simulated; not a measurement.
{"material": "amorphous Hf₀.₅Sc₀.₅O₁.₅N₀.₁₇ on 4H-SiC", "family": "amorphous insulators on GaN and silicon carbide", "design": {"channel": "4H-SiC", "host": "Sc", "guest": "Hf", "share": 0.5, "nitrogen": 0.1}, "what": "one periodic stack of amorphous Hf₀.₅Sc₀.₅O₁.₅N₀.₁₇ and 4H-SiC(0001), with two interfaces", "formula": "Hf18Sc18C120H24N8O63Si120", "method": "Quenched from the melt with the learned potential PET-MAD, and partly relaxed in r²SCAN with the channel's inner planes held. The barriers use this stack's line-up, HSE06 edges for the channel, and dielectric-dependent PBE0 edges for the vibrating glass. The channel is two mirrored halves, whose backs are capped with hydrogen and face each other across a gap.", "check_against_measurements": {"summary": "Barriers for holes were compared with 18 photoemission values from three groups, mostly of simple oxides on GaN. A change of insulator within one group's values was 0.63 eV off, against 1.03 eV for predicting no change, but among the metal oxides alone it was hardly better than predicting no change. Barriers for electrons failed the same check (1.6 eV off, no better than no change), and oxynitrides, the interface's own dipole and the other properties are unchecked.", "properties": {"barrier for holes": {"bar": "missed, with an error in a change of 0.63 eV, where 0.5 was allowed and predicting no change gives 1.03", "least_change_taken_as_resolved": "0.65 eV"}}, "failed": {"barrier for electrons": "an error in a change of 1.63 eV, against a bar of 0.50 and 1.60 for predicting no change"}}, "known_limit": "Against 12 measured cases on GaN and SiC, ten of this method's conduction edges were within about 0.8 eV, as often high as low. MgO's was about 3 eV too low, and that of an oxide of Al and Ti 1.5 eV too high. So a change in the barrier for electrons between insulators was no better than predicting none.", "caveats": ["By our own rule, a cell is partly crystallised if its cations' strongest Bragg peak is over half a perfect crystal's. Glassy ones have 0.15 to 0.4 of it, and some lie between.", "The hybrid's gaps of these glasses can miss those of real films by about 2 eV either way. Silica's is 9.9 eV against a measured 8.9 (Afanas'ev and Stesmans, 2000), and MgO's barriers on GaN are 2.3 eV for holes and 0.1 for electrons, against a measured 1.2 and 2.8 (Supardan and colleagues, 2019)."], "against_photoemission": "This very pair wasn't compared. In the check's Al₂Hf₂O₇ on 4H-SiC, the insulator's conduction edge over the channel's valence edge is 0.24 eV below one group's measured value, and the barrier for holes is 1.01 eV above one group's measured value. In the check's HfO₂ on 4H-SiC, the insulator's conduction edge over the channel's valence edge is 0.23 eV above one group's measured value, and the barrier for holes is 0.57 eV above one group's measured value. Nitrogen moves the valence edge, and this design may miss by another amount.", "quench_ps": 13.8, "partly_crystallised": false, "strongest_bragg_peak_of_the_cations": 0.389, "barriers_ev": {"electrons": 0.715, "holes": 1.205}, "r2scan_gap_at_one_k_point_ev": 2.744, "largest_force_left_ev_angstrom": 0.045, "structure_from_learned_potential": {"lattice_angstrom": [[9.228, 5.328, 0.0], [-9.228, 5.328, 0.0], [0.0, 0.0, 43.86]], "sites_fractional": [["Si", 0.9976, 0.5001, 0.6261], ["Si", 0.1692, 0.8356, 0.6259], ["Si", 1.0, 0.0013, 0.6264], ["Si", 0.1606, 0.3334, 0.6249], ["Si", 0.3316, 0.6666, 0.6239], ["Si", 0.3318, 0.1666, 0.6238], ["Si", 0.4994, 0.5, 0.6259], ["Si", 0.6638, 0.8316, 0.6245], ["Si", 0.4975, 0.0001, 0.6236], ["Si", 0.665, 0.3314, 0.625], ["Si", 0.8338, 0.6665, 0.6251], ["Si", 0.8299, 0.1637, 0.6248], ["C", 0.1641, 0.6663, 0.6111], ["C", 0.3318, 0.9998, 0.6098], ["C", 0.164, 0.1675, 0.6109], ["C", 0.3319, 0.4988, 0.6111], ["C", 0.4981, 0.8333, 0.6101], ["C", 0.4999, 0.3342, 0.6109], ["C", 0.6659, 0.6651, 0.611], ["C", 0.8332, 0.9991, 0.6109], ["C", 0.6651, 0.166, 0.6106], ["C", 0.8318, 0.4989, 0.611], ["C", 0.0011, 0.8348, 0.6118], ["C", 0.9952, 0.3331, 0.6108], ["Si", 0.1658, 0.6666, 0.5677], ["Si", 0.3327, 0.9995, 0.5671], ["Si", 0.1657, 0.1666, 0.5676], ["Si", 0.3332, 0.4996, 0.5676], ["Si", 0.4996, 0.8334, 0.5672], ["Si", 0.5002, 0.3339, 0.5676], ["Si", 0.6665, 0.6661, 0.5677], ["Si", 0.8338, 1.0, 0.5676], ["Si", 0.6666, 0.1667, 0.5673], ["Si", 0.8331, 0.4997, 0.5677], ["Si", 0.0003, 0.8339, 0.568], ["Si", 0.999, 0.3334, 0.5676], ["C", 0.1667, 0.5, 0.5532], ["C", 0.3333, 0.8333, 0.5532], ["C", 0.1667, 1.0, 0.5532], ["C", 0.3333, 0.3333, 0.5532], ["C", 0.5, 0.6667, 0.5532], ["C", 0.5, 0.1667, 0.5532], ["C", 0.6667, 0.5, 0.5532], ["C", 0.8333, 0.8333, 0.5532], ["C", 0.6667, 1.0, 0.5532], ["C", 0.8333, 0.3333, 0.5532], ["C", 0.0, 0.6667, 0.5532], ["C", 0.0, 0.1667, 0.5532], ["Si", 0.1667, 0.5, 0.51], ["Si", 0.3333, 0.8333, 0.51], ["Si", 0.1667, 1.0, 0.51], ["Si", 0.3333, 0.3333, 0.51], ["Si", 0.5, 0.6667, 0.51], ["Si", 0.5, 0.1667, 0.51], ["Si", 0.6667, 0.5, 0.51], ["Si", 0.8333, 0.8333, 0.51], ["Si", 0.6667, 1.0, 0.51], ["Si", 0.8333, 0.3333, 0.51], ["Si", 0.0, 0.6667, 0.51], ["Si", 0.0, 0.1667, 0.51], ["C", 0.1667, 0.6667, 0.4956], ["C", 0.3333, 0.0, 0.4956], ["C", 0.1667, 0.1667, 0.4956], ["C", 0.3333, 0.5, 0.4956], ["C", 0.5, 0.8333, 0.4956], ["C", 0.5, 0.3333, 0.4956], ["C", 0.6667, 0.6667, 0.4956], ["C", 0.8333, 0.0, 0.4956], ["C", 0.6667, 0.1667, 0.4956], ["C", 0.8333, 0.5, 0.4956], ["C", 0.0, 0.8333, 0.4956], ["C", 0.0, 0.3333, 0.4956], ["Si", 0.1667, 0.6667, 0.4526], ["Si", 0.3333, 0.0, 0.4526], ["Si", 0.1667, 0.1667, 0.4526], ["Si", 0.3333, 0.5, 0.4526], ["Si", 0.5, 0.8333, 0.4526], ["Si", 0.5, 0.3333, 0.4526], ["Si", 0.6667, 0.6667, 0.4526], ["Si", 0.8333, 0.0, 0.4526], ["Si", 0.6667, 0.1667, 0.4526], ["Si", 0.8333, 0.5, 0.4526], ["Si", 0.0, 0.8333, 0.4526], ["Si", 0.0, 0.3333, 0.4526], ["C", 1.0, 0.5, 0.4384], ["C", 0.1667, 0.8333, 0.4384], ["C", 0.0, 0.0, 0.4384], ["C", 0.1667, 0.3333, 0.4384], ["C", 0.3333, 0.6667, 0.4384], ["C", 0.3333, 0.1667, 0.4384], ["C", 0.5, 0.5, 0.4384], ["C", 0.6667, 0.8333, 0.4384], ["C", 0.5, 1.0, 0.4384], ["C", 0.6667, 0.3333, 0.4384], ["C", 0.8333, 0.6667, 0.4384], ["C", 0.8333, 0.1667, 0.4384], ["Si", 1.0, 0.5, 0.3952], ["Si", 0.1667, 0.8333, 0.3952], ["Si", 0.0, 0.0, 0.3952], ["Si", 0.1667, 0.3333, 0.3952], ["Si", 0.3333, 0.6667, 0.3952], ["Si", 0.3333, 0.1667, 0.3952], ["Si", 0.5, 0.5, 0.3952], ["Si", 0.6667, 0.8333, 0.3952], ["Si", 0.5, 1.0, 0.3952], ["Si", 0.6667, 0.3333, 0.3952], ["Si", 0.8333, 0.6667, 0.3952], ["Si", 0.8333, 0.1667, 0.3952], ["C", 0.1667, 0.6667, 0.3808], ["C", 0.3333, 0.0, 0.3808], ["C", 0.1667, 0.1667, 0.3808], ["C", 0.3333, 0.5, 0.3808], ["C", 0.5, 0.8333, 0.3808], ["C", 0.5, 0.3333, 0.3808], ["C", 0.6667, 0.6667, 0.3808], ["C", 0.8333, 0.0, 0.3808], ["C", 0.6667, 0.1667, 0.3808], ["C", 0.8333, 0.5, 0.3808], ["C", 0.0, 0.8333, 0.3808], ["C", 0.0, 0.3333, 0.3808], ["H", 0.1667, 0.6667, 0.3564], ["H", 0.3333, 0.0, 0.3564], ["H", 0.1667, 0.1667, 0.3564], ["H", 0.3333, 0.5, 0.3564], ["H", 0.5, 0.8333, 0.3564], ["H", 0.5, 0.3333, 0.3564], ["H", 0.6667, 0.6667, 0.3564], ["H", 0.8333, 0.0, 0.3564], ["H", 0.6667, 0.1667, 0.3564], ["H", 0.8333, 0.5, 0.3564], ["H", 0.0, 0.8333, 0.3564], ["H", 0.0, 0.3333, 0.3564], ["Si", 0.0039, 0.5054, 0.0004], ["Si", 0.173, 0.836, 0.0002], ["Si", 0.007, 0.0021, 0.0004], ["Si", 0.1692, 0.3327, 0.9996], ["Si", 0.3369, 0.6648, 0.0001], ["Si", 0.3364, 0.1705, 0.9995], ["Si", 0.5034, 0.5047, 0.9985], ["Si", 0.673, 0.8384, 0.9991], ["Si", 0.5024, 0.0041, 0.9991], ["Si", 0.6731, 0.337, 0.999], ["Si", 0.834, 0.6695, 0.9993], ["Si", 0.8367, 0.168, 0.0], ["C", 0.1714, 0.6686, 0.0145], ["C", 0.337, 0.0033, 0.0143], ["C", 0.1704, 0.1686, 0.0149], ["C", 0.3366, 0.4998, 0.0144], ["C", 0.5035, 0.8362, 0.0127], ["C", 0.5057, 0.3381, 0.0127], ["C", 0.6688, 0.6701, 0.0137], ["C", 0.8379, 0.0027, 0.0143], ["C", 0.6697, 0.169, 0.0138], ["C", 0.8362, 0.5035, 0.014], ["C", 0.0032, 0.8327, 0.0137], ["C", 0.0023, 0.3363, 0.0134], ["Si", 0.1675, 0.6669, 0.0575], ["Si", 0.334, 0.0006, 0.0573], ["Si", 0.1674, 0.1671, 0.0575], ["Si", 0.3341, 0.4998, 0.0573], ["Si", 0.5007, 0.834, 0.0568], ["Si", 0.501, 0.3344, 0.0567], ["Si", 0.6668, 0.6672, 0.0571], ["Si", 0.8339, 0.0004, 0.0573], ["Si", 0.667, 0.1671, 0.0571], ["Si", 0.8335, 0.5005, 0.0572], ["Si", 0.0005, 0.833, 0.0572], ["Si", 0.0004, 0.3338, 0.0571], ["C", 0.1667, 0.5, 0.0716], ["C", 0.3333, 0.8333, 0.0716], ["C", 0.1667, 1.0, 0.0716], ["C", 0.3333, 0.3333, 0.0716], ["C", 0.5, 0.6667, 0.0716], ["C", 0.5, 0.1667, 0.0716], ["C", 0.6667, 0.5, 0.0716], ["C", 0.8333, 0.8333, 0.0716], ["C", 0.6667, 1.0, 0.0716], ["C", 0.8333, 0.3333, 0.0716], ["C", 0.0, 0.6667, 0.0716], ["C", 0.0, 0.1667, 0.0716], ["Si", 0.1667, 0.5, 0.1148], ["Si", 0.3333, 0.8333, 0.1148], ["Si", 0.1667, 1.0, 0.1148], ["Si", 0.3333, 0.3333, 0.1148], ["Si", 0.5, 0.6667, 0.1148], ["Si", 0.5, 0.1667, 0.1148], ["Si", 0.6667, 0.5, 0.1148], ["Si", 0.8333, 0.8333, 0.1148], ["Si", 0.6667, 1.0, 0.1148], ["Si", 0.8333, 0.3333, 0.1148], ["Si", 0.0, 0.6667, 0.1148], ["Si", 0.0, 0.1667, 0.1148], ["C", 0.1667, 0.6667, 0.1292], ["C", 0.3333, 0.0, 0.1292], ["C", 0.1667, 0.1667, 0.1292], ["C", 0.3333, 0.5, 0.1292], ["C", 0.5, 0.8333, 0.1292], ["C", 0.5, 0.3333, 0.1292], ["C", 0.6667, 0.6667, 0.1292], ["C", 0.8333, 0.0, 0.1292], ["C", 0.6667, 0.1667, 0.1292], ["C", 0.8333, 0.5, 0.1292], ["C", 0.0, 0.8333, 0.1292], ["C", 0.0, 0.3333, 0.1292], ["Si", 0.1667, 0.6667, 0.1722], ["Si", 0.3333, 0.0, 0.1722], ["Si", 0.1667, 0.1667, 0.1722], ["Si", 0.3333, 0.5, 0.1722], ["Si", 0.5, 0.8333, 0.1722], ["Si", 0.5, 0.3333, 0.1722], ["Si", 0.6667, 0.6667, 0.1722], ["Si", 0.8333, 0.0, 0.1722], ["Si", 0.6667, 0.1667, 0.1722], ["Si", 0.8333, 0.5, 0.1722], ["Si", 0.0, 0.8333, 0.1722], ["Si", 0.0, 0.3333, 0.1722], ["C", 1.0, 0.5, 0.1864], ["C", 0.1667, 0.8333, 0.1864], ["C", 0.0, 0.0, 0.1864], ["C", 0.1667, 0.3333, 0.1864], ["C", 0.3333, 0.6667, 0.1864], ["C", 0.3333, 0.1667, 0.1864], ["C", 0.5, 0.5, 0.1864], ["C", 0.6667, 0.8333, 0.1864], ["C", 0.5, 1.0, 0.1864], ["C", 0.6667, 0.3333, 0.1864], ["C", 0.8333, 0.6667, 0.1864], ["C", 0.8333, 0.1667, 0.1864], ["Si", 1.0, 0.5, 0.2296], ["Si", 0.1667, 0.8333, 0.2296], ["Si", 0.0, 0.0, 0.2296], ["Si", 0.1667, 0.3333, 0.2296], ["Si", 0.3333, 0.6667, 0.2296], ["Si", 0.3333, 0.1667, 0.2296], ["Si", 0.5, 0.5, 0.2296], ["Si", 0.6667, 0.8333, 0.2296], ["Si", 0.5, 1.0, 0.2296], ["Si", 0.6667, 0.3333, 0.2296], ["Si", 0.8333, 0.6667, 0.2296], ["Si", 0.8333, 0.1667, 0.2296], ["C", 0.1667, 0.6667, 0.244], ["C", 0.3333, 0.0, 0.244], ["C", 0.1667, 0.1667, 0.244], ["C", 0.3333, 0.5, 0.244], ["C", 0.5, 0.8333, 0.244], ["C", 0.5, 0.3333, 0.244], ["C", 0.6667, 0.6667, 0.244], ["C", 0.8333, 0.0, 0.244], ["C", 0.6667, 0.1667, 0.244], ["C", 0.8333, 0.5, 0.244], ["C", 0.0, 0.8333, 0.244], ["C", 0.0, 0.3333, 0.244], ["H", 0.1667, 0.6667, 0.2684], ["H", 0.3333, 0.0, 0.2684], ["H", 0.1667, 0.1667, 0.2684], ["H", 0.3333, 0.5, 0.2684], ["H", 0.5, 0.8333, 0.2684], ["H", 0.5, 0.3333, 0.2684], ["H", 0.6667, 0.6667, 0.2684], ["H", 0.8333, 0.0, 0.2684], ["H", 0.6667, 0.1667, 0.2684], ["H", 0.8333, 0.5, 0.2684], ["H", 0.0, 0.8333, 0.2684], ["H", 0.0, 0.3333, 0.2684], ["O", 0.5886, 0.3357, 0.8501], ["Sc", 0.7701, 0.1084, 0.7523], ["Hf", 0.5429, 0.3461, 0.8909], ["Hf", 0.5785, 0.1556, 0.6982], ["O", 0.1182, 0.4926, 0.7902], ["Hf", 0.084, 0.6689, 0.807], ["O", 0.1709, 0.3304, 0.9629], ["O", 0.7212, 0.0448, 0.9048], ["O", 0.5698, 0.3295, 0.7195], ["O", 0.8505, 0.1902, 0.8496], ["O", 0.4375, 0.5994, 0.8364], ["O", 0.7978, 0.263, 0.7814], ["O", 0.4214, 0.6402, 0.7755], ["O", 0.1469, 0.3429, 0.6622], ["Sc", 0.314, 0.4488, 0.9325], ["O", 0.826, 0.3489, 0.9078], ["O", 0.8252, 0.1569, 0.6626], ["O", 0.291, 0.3378, 0.7713], ["Sc", 0.0097, 0.6811, 0.6927], ["Sc", 0.8955, 0.0322, 0.9353], ["O", 0.154, 0.0873, 0.7449], ["O", 0.3462, 0.3225, 0.8951], ["O", 0.8089, 0.8581, 0.905], ["O", 0.4737, 0.6319, 0.9044], ["Hf", 0.6518, 0.6922, 0.9287], ["O", 0.0106, 0.0167, 0.8389], ["Hf", 0.383, 0.8294, 0.6935], ["Hf", 0.3982, 0.2472, 0.7495], ["O", 0.1727, 0.9985, 0.9019], ["O", 0.9996, 0.1685, 0.7834], ["O", 0.0075, 0.5278, 0.9626], ["O", 0.3369, 0.1694, 0.9627], ["Hf", 0.1914, 0.0675, 0.695], ["O", 0.2401, 0.7238, 0.8464], ["O", 0.66, 0.3251, 0.6631], ["O", 0.763, 0.8191, 0.7246], ["Sc", 0.1164, 0.2568, 0.7423], ["Sc", 0.452, 0.2127, 0.8184], ["O", 0.6874, 0.8445, 0.9613], ["N", 0.1754, 0.5027, 0.9079], ["O", 0.3267, 0.1584, 0.6605], ["Sc", 0.7527, 0.4027, 0.7574], ["O", 0.9294, 0.1411, 0.7186], ["Hf", 0.8249, 0.0051, 0.8696], ["Hf", 0.1716, 0.8417, 0.8733], ["O", 0.1345, 0.4349, 0.7205], ["N", 0.8328, 0.5757, 0.7231], ["Hf", 0.1384, 0.0877, 0.7964], ["Sc", 0.5831, 0.7583, 0.8071], ["Hf", 0.8546, 0.5274, 0.9324], ["Sc", 0.2437, 0.6084, 0.7515], ["Sc", 0.2901, 0.4521, 0.8089], ["O", 0.179, 0.8392, 0.6637], ["Sc", 0.3188, 0.0199, 0.9351], ["Sc", 0.578, 0.7913, 0.7424], ["Hf", 0.1922, 0.6721, 0.9341], ["O", 0.2805, 0.2549, 0.8276], ["Sc", 0.317, 0.4785, 0.6885], ["N", 0.3616, 0.0472, 0.7163], ["Hf", 0.3073, 0.603, 0.8692], ["O", 0.8176, 0.6598, 0.9614], ["O", 0.3289, 0.6491, 0.9626], ["O", 0.5037, 0.5198, 0.9605], ["O", 0.0112, 1.0, 0.9637], ["O", 0.2459, 0.7729, 0.778], ["O", 0.3109, 0.8332, 0.905], ["O", 0.4999, 0.5008, 0.6641], ["O", 0.7291, 0.7166, 0.7863], ["O", 0.4044, 0.6649, 0.7157], ["O", 0.9934, 0.5011, 0.6642], ["Hf", 0.0009, 0.3347, 0.884], ["O", 0.8384, 0.6567, 0.6626], ["O", 0.506, 0.0195, 0.9612], ["O", 0.2786, 0.0299, 0.849], ["N", 0.5893, 0.9673, 0.7159], ["O", 0.4925, 0.0024, 0.6613], ["O", 0.6536, 0.9302, 0.7777], ["O", 0.9986, 0.7274, 0.8437], ["O", 0.7757, 0.2695, 0.7204], ["O", 0.6918, 0.5356, 0.9088], ["O", 0.2029, 0.7361, 0.7202], ["O", 0.8978, 0.5721, 0.7843], ["O", 0.5641, 0.3429, 0.7803], ["Hf", 0.185, 0.1487, 0.8708], ["Sc", 0.9569, 0.3235, 0.6917], ["N", 0.329, 0.0839, 0.7825], ["O", 0.8299, 0.1586, 0.962], ["O", 0.7263, 0.8367, 0.8414], ["O", 0.0464, 0.8597, 0.7181], ["Sc", 0.8814, 0.7989, 0.8219], ["Hf", 0.6749, 0.1605, 0.9324], ["Hf", 0.2162, 0.913, 0.7521], ["O", 0.333, 0.6672, 0.6614], ["O", 0.0039, 0.0066, 0.6648], ["O", 0.6969, 0.342, 0.9612], ["N", 0.0372, 0.8619, 0.7853], ["Hf", 0.8706, 0.7443, 0.7511], ["O", 0.5082, 0.164, 0.9102], ["O", 0.2836, 0.2869, 0.7098], ["O", 0.0235, 0.6713, 0.9084], ["Sc", 0.6738, 0.4978, 0.6895], ["Sc", 0.9527, 0.2931, 0.8108], ["Sc", 0.8049, 0.9677, 0.6896], ["N", 0.0158, 0.1568, 0.8948], ["N", 0.1396, 0.4158, 0.8475], ["O", 0.6613, 0.8321, 0.6611], ["O", 0.1911, 0.837, 0.9627]]}, "structure_after_r2scan": {"lattice_angstrom": [[9.228, 5.328, 0.0], [-9.228, 5.328, 0.0], [0.0, 0.0, 43.86]], "sites_fractional": [["Si", 0.9963, 0.4985, 0.6263], ["Si", 0.1675, 0.8348, 0.6257], ["Si", 0.9986, 0.9994, 0.6263], ["Si", 0.1595, 0.3318, 0.6249], ["Si", 0.3303, 0.6649, 0.6241], ["Si", 0.331, 0.1652, 0.6238], ["Si", 0.4976, 0.4984, 0.6258], ["Si", 0.6625, 0.8303, 0.6248], ["Si", 0.4962, 0.9984, 0.6235], ["Si", 0.6638, 0.3303, 0.6245], ["Si", 0.8328, 0.6654, 0.6249], ["Si", 0.8289, 0.1619, 0.625], ["C", 0.1632, 0.6653, 0.6113], ["C", 0.331, 0.9989, 0.6098], ["C", 0.1633, 0.1662, 0.6111], ["C", 0.3306, 0.4975, 0.6111], ["C", 0.4969, 0.8317, 0.6102], ["C", 0.4985, 0.3329, 0.6108], ["C", 0.6647, 0.6642, 0.6111], ["C", 0.8319, 0.9976, 0.611], ["C", 0.6644, 0.1645, 0.6106], ["C", 0.831, 0.4978, 0.6108], ["C", 0.9996, 0.8336, 0.6115], ["C", 0.9943, 0.3316, 0.6109], ["Si", 0.1656, 0.6663, 0.5678], ["Si", 0.3326, 0.9993, 0.5672], ["Si", 0.1656, 0.1664, 0.5677], ["Si", 0.333, 0.4993, 0.5677], ["Si", 0.4994, 0.833, 0.5673], ["Si", 0.4999, 0.3336, 0.5676], ["Si", 0.6662, 0.6659, 0.5678], ["Si", 0.8336, 0.9996, 0.5677], ["Si", 0.6665, 0.1664, 0.5674], ["Si", 0.8331, 0.4994, 0.5677], ["Si", 0.0001, 0.8337, 0.5679], ["Si", 0.9987, 0.3331, 0.5677], ["C", 0.1667, 0.5, 0.5532], ["C", 0.3333, 0.8333, 0.5532], ["C", 0.1667, 1.0, 0.5532], ["C", 0.3333, 0.3333, 0.5532], ["C", 0.5, 0.6667, 0.5532], ["C", 0.5, 0.1667, 0.5532], ["C", 0.6667, 0.5, 0.5532], ["C", 0.8333, 0.8333, 0.5532], ["C", 0.6667, 1.0, 0.5532], ["C", 0.8333, 0.3333, 0.5532], ["C", 0.0, 0.6667, 0.5532], ["C", 0.0, 0.1667, 0.5532], ["Si", 0.1667, 0.5, 0.51], ["Si", 0.3333, 0.8333, 0.51], ["Si", 0.1667, 1.0, 0.51], ["Si", 0.3333, 0.3333, 0.51], ["Si", 0.5, 0.6667, 0.51], ["Si", 0.5, 0.1667, 0.51], ["Si", 0.6667, 0.5, 0.51], ["Si", 0.8333, 0.8333, 0.51], ["Si", 0.6667, 1.0, 0.51], ["Si", 0.8333, 0.3333, 0.51], ["Si", 0.0, 0.6667, 0.51], ["Si", 0.0, 0.1667, 0.51], ["C", 0.1667, 0.6667, 0.4956], ["C", 0.3333, 0.0, 0.4956], ["C", 0.1667, 0.1667, 0.4956], ["C", 0.3333, 0.5, 0.4956], ["C", 0.5, 0.8333, 0.4956], ["C", 0.5, 0.3333, 0.4956], ["C", 0.6667, 0.6667, 0.4956], ["C", 0.8333, 0.0, 0.4956], ["C", 0.6667, 0.1667, 0.4956], ["C", 0.8333, 0.5, 0.4956], ["C", 0.0, 0.8333, 0.4956], ["C", 0.0, 0.3333, 0.4956], ["Si", 0.1667, 0.6667, 0.4526], ["Si", 0.3333, 0.0, 0.4526], ["Si", 0.1667, 0.1667, 0.4526], ["Si", 0.3333, 0.5, 0.4526], ["Si", 0.5, 0.8333, 0.4526], ["Si", 0.5, 0.3333, 0.4526], ["Si", 0.6667, 0.6667, 0.4526], ["Si", 0.8333, 0.0, 0.4526], ["Si", 0.6667, 0.1667, 0.4526], ["Si", 0.8333, 0.5, 0.4526], ["Si", 0.0, 0.8333, 0.4526], ["Si", 0.0, 0.3333, 0.4526], ["C", 1.0, 0.5, 0.4384], ["C", 0.1667, 0.8333, 0.4384], ["C", 0.0, 0.0, 0.4384], ["C", 0.1667, 0.3333, 0.4384], ["C", 0.3333, 0.6667, 0.4384], ["C", 0.3333, 0.1667, 0.4384], ["C", 0.5, 0.5, 0.4384], ["C", 0.6667, 0.8333, 0.4384], ["C", 0.5, 1.0, 0.4384], ["C", 0.6667, 0.3333, 0.4384], ["C", 0.8333, 0.6667, 0.4384], ["C", 0.8333, 0.1667, 0.4384], ["Si", 1.0, 0.5, 0.3952], ["Si", 0.1667, 0.8333, 0.3952], ["Si", 0.0, 0.0, 0.3952], ["Si", 0.1667, 0.3333, 0.3952], ["Si", 0.3333, 0.6667, 0.3952], ["Si", 0.3333, 0.1667, 0.3952], ["Si", 0.5, 0.5, 0.3952], ["Si", 0.6667, 0.8333, 0.3952], ["Si", 0.5, 1.0, 0.3952], ["Si", 0.6667, 0.3333, 0.3952], ["Si", 0.8333, 0.6667, 0.3952], ["Si", 0.8333, 0.1667, 0.3952], ["C", 0.1667, 0.6667, 0.3808], ["C", 0.3333, 0.0, 0.3808], ["C", 0.1667, 0.1667, 0.3808], ["C", 0.3333, 0.5, 0.3808], ["C", 0.5, 0.8333, 0.3808], ["C", 0.5, 0.3333, 0.3808], ["C", 0.6667, 0.6667, 0.3808], ["C", 0.8333, 0.0, 0.3808], ["C", 0.6667, 0.1667, 0.3808], ["C", 0.8333, 0.5, 0.3808], ["C", 0.0, 0.8333, 0.3808], ["C", 0.0, 0.3333, 0.3808], ["H", 0.1667, 0.6667, 0.3564], ["H", 0.3333, 0.0, 0.3564], ["H", 0.1667, 0.1667, 0.3564], ["H", 0.3333, 0.5, 0.3564], ["H", 0.5, 0.8333, 0.3564], ["H", 0.5, 0.3333, 0.3564], ["H", 0.6667, 0.6667, 0.3564], ["H", 0.8333, 0.0, 0.3564], ["H", 0.6667, 0.1667, 0.3564], ["H", 0.8333, 0.5, 0.3564], ["H", 0.0, 0.8333, 0.3564], ["H", 0.0, 0.3333, 0.3564], ["Si", 0.0026, 0.5039, 0.0006], ["Si", 0.1719, 0.8342, 0.9999], ["Si", 0.0058, 0.0009, 0.0004], ["Si", 0.1682, 0.3322, 1.0], ["Si", 0.3356, 0.664, 0.0003], ["Si", 0.3348, 0.1699, 0.9998], ["Si", 0.5013, 0.5028, 0.9987], ["Si", 0.6715, 0.8364, 0.9993], ["Si", 0.5013, 0.0024, 0.9995], ["Si", 0.6718, 0.3352, 0.9993], ["Si", 0.8322, 0.6678, 0.9996], ["Si", 0.836, 0.1664, 0.0004], ["C", 0.1702, 0.6676, 0.0145], ["C", 0.3356, 0.0022, 0.0142], ["C", 0.1692, 0.1678, 0.015], ["C", 0.3353, 0.4991, 0.0145], ["C", 0.5025, 0.835, 0.0129], ["C", 0.5044, 0.3367, 0.0128], ["C", 0.6673, 0.6684, 0.0139], ["C", 0.8369, 0.001, 0.0144], ["C", 0.6689, 0.1675, 0.0139], ["C", 0.8351, 0.5023, 0.0141], ["C", 0.0025, 0.8316, 0.0136], ["C", 0.0012, 0.3353, 0.0136], ["Si", 0.1672, 0.6668, 0.0575], ["Si", 0.3335, 0.0003, 0.0572], ["Si", 0.1671, 0.1668, 0.0575], ["Si", 0.3338, 0.4996, 0.0573], ["Si", 0.5005, 0.8336, 0.0568], ["Si", 0.5008, 0.3342, 0.0567], ["Si", 0.6665, 0.6668, 0.0571], ["Si", 0.8338, 1.0, 0.0573], ["Si", 0.6668, 0.1667, 0.0572], ["Si", 0.8334, 0.5004, 0.0573], ["Si", 0.0004, 0.8327, 0.057], ["Si", 0.0001, 0.3336, 0.0571], ["C", 0.1667, 0.5, 0.0716], ["C", 0.3333, 0.8333, 0.0716], ["C", 0.1667, 1.0, 0.0716], ["C", 0.3333, 0.3333, 0.0716], ["C", 0.5, 0.6667, 0.0716], ["C", 0.5, 0.1667, 0.0716], ["C", 0.6667, 0.5, 0.0716], ["C", 0.8333, 0.8333, 0.0716], ["C", 0.6667, 1.0, 0.0716], ["C", 0.8333, 0.3333, 0.0716], ["C", 0.0, 0.6667, 0.0716], ["C", 0.0, 0.1667, 0.0716], ["Si", 0.1667, 0.5, 0.1148], ["Si", 0.3333, 0.8333, 0.1148], ["Si", 0.1667, 1.0, 0.1148], ["Si", 0.3333, 0.3333, 0.1148], ["Si", 0.5, 0.6667, 0.1148], ["Si", 0.5, 0.1667, 0.1148], ["Si", 0.6667, 0.5, 0.1148], ["Si", 0.8333, 0.8333, 0.1148], ["Si", 0.6667, 1.0, 0.1148], ["Si", 0.8333, 0.3333, 0.1148], ["Si", 0.0, 0.6667, 0.1148], ["Si", 0.0, 0.1667, 0.1148], ["C", 0.1667, 0.6667, 0.1292], ["C", 0.3333, 0.0, 0.1292], ["C", 0.1667, 0.1667, 0.1292], ["C", 0.3333, 0.5, 0.1292], ["C", 0.5, 0.8333, 0.1292], ["C", 0.5, 0.3333, 0.1292], ["C", 0.6667, 0.6667, 0.1292], ["C", 0.8333, 0.0, 0.1292], ["C", 0.6667, 0.1667, 0.1292], ["C", 0.8333, 0.5, 0.1292], ["C", 0.0, 0.8333, 0.1292], ["C", 0.0, 0.3333, 0.1292], ["Si", 0.1667, 0.6667, 0.1722], ["Si", 0.3333, 0.0, 0.1722], ["Si", 0.1667, 0.1667, 0.1722], ["Si", 0.3333, 0.5, 0.1722], ["Si", 0.5, 0.8333, 0.1722], ["Si", 0.5, 0.3333, 0.1722], ["Si", 0.6667, 0.6667, 0.1722], ["Si", 0.8333, 0.0, 0.1722], ["Si", 0.6667, 0.1667, 0.1722], ["Si", 0.8333, 0.5, 0.1722], ["Si", 0.0, 0.8333, 0.1722], ["Si", 0.0, 0.3333, 0.1722], ["C", 1.0, 0.5, 0.1864], ["C", 0.1667, 0.8333, 0.1864], ["C", 0.0, 0.0, 0.1864], ["C", 0.1667, 0.3333, 0.1864], ["C", 0.3333, 0.6667, 0.1864], ["C", 0.3333, 0.1667, 0.1864], ["C", 0.5, 0.5, 0.1864], ["C", 0.6667, 0.8333, 0.1864], ["C", 0.5, 1.0, 0.1864], ["C", 0.6667, 0.3333, 0.1864], ["C", 0.8333, 0.6667, 0.1864], ["C", 0.8333, 0.1667, 0.1864], ["Si", 1.0, 0.5, 0.2296], ["Si", 0.1667, 0.8333, 0.2296], ["Si", 0.0, 0.0, 0.2296], ["Si", 0.1667, 0.3333, 0.2296], ["Si", 0.3333, 0.6667, 0.2296], ["Si", 0.3333, 0.1667, 0.2296], ["Si", 0.5, 0.5, 0.2296], ["Si", 0.6667, 0.8333, 0.2296], ["Si", 0.5, 1.0, 0.2296], ["Si", 0.6667, 0.3333, 0.2296], ["Si", 0.8333, 0.6667, 0.2296], ["Si", 0.8333, 0.1667, 0.2296], ["C", 0.1667, 0.6667, 0.244], ["C", 0.3333, 0.0, 0.244], ["C", 0.1667, 0.1667, 0.244], ["C", 0.3333, 0.5, 0.244], ["C", 0.5, 0.8333, 0.244], ["C", 0.5, 0.3333, 0.244], ["C", 0.6667, 0.6667, 0.244], ["C", 0.8333, 0.0, 0.244], ["C", 0.6667, 0.1667, 0.244], ["C", 0.8333, 0.5, 0.244], ["C", 0.0, 0.8333, 0.244], ["C", 0.0, 0.3333, 0.244], ["H", 0.1667, 0.6667, 0.2684], ["H", 0.3333, 0.0, 0.2684], ["H", 0.1667, 0.1667, 0.2684], ["H", 0.3333, 0.5, 0.2684], ["H", 0.5, 0.8333, 0.2684], ["H", 0.5, 0.3333, 0.2684], ["H", 0.6667, 0.6667, 0.2684], ["H", 0.8333, 0.0, 0.2684], ["H", 0.6667, 0.1667, 0.2684], ["H", 0.8333, 0.5, 0.2684], ["H", 0.0, 0.8333, 0.2684], ["H", 0.0, 0.3333, 0.2684], ["O", 0.5927, 0.3203, 0.8511], ["Sc", 0.7554, 0.1023, 0.7503], ["Hf", 0.5463, 0.3363, 0.8915], ["Hf", 0.5745, 0.1549, 0.6968], ["O", 0.1133, 0.4906, 0.7897], ["Hf", 0.0794, 0.6694, 0.8057], ["O", 0.1695, 0.3291, 0.9633], ["O", 0.725, 0.0448, 0.9057], ["O", 0.5682, 0.3298, 0.7186], ["O", 0.8454, 0.1807, 0.8499], ["O", 0.425, 0.6008, 0.8367], ["O", 0.8, 0.2609, 0.78], ["O", 0.4224, 0.6451, 0.7758], ["O", 0.1451, 0.3399, 0.6622], ["Sc", 0.3098, 0.4335, 0.9317], ["O", 0.8187, 0.3453, 0.908], ["O", 0.825, 0.1536, 0.6628], ["O", 0.3072, 0.3592, 0.769], ["Sc", 0.0108, 0.6809, 0.6922], ["Sc", 0.8906, 0.0253, 0.9355], ["O", 0.1587, 0.0863, 0.7477], ["O", 0.3488, 0.3101, 0.8955], ["O", 0.8041, 0.8509, 0.9055], ["O", 0.4665, 0.6239, 0.9049], ["Hf", 0.6446, 0.6856, 0.929], ["O", 0.9952, 0.0061, 0.8406], ["Hf", 0.3859, 0.8251, 0.6935], ["Hf", 0.3973, 0.2521, 0.7487], ["O", 0.1831, 0.9912, 0.9012], ["O", 0.0314, 0.1819, 0.789], ["O", 0.0046, 0.5245, 0.9627], ["O", 0.3351, 0.1708, 0.9627], ["Hf", 0.1907, 0.0628, 0.6946], ["O", 0.2246, 0.7163, 0.8438], ["O", 0.6591, 0.3249, 0.6625], ["O", 0.763, 0.8133, 0.7246], ["Sc", 0.1146, 0.2503, 0.7451], ["Sc", 0.471, 0.2389, 0.815], ["O", 0.6849, 0.8404, 0.9616], ["N", 0.1689, 0.4899, 0.9086], ["O", 0.3267, 0.1577, 0.6606], ["Sc", 0.7556, 0.4015, 0.7553], ["O", 0.9259, 0.1358, 0.7206], ["Hf", 0.823, 0.9971, 0.8695], ["Hf", 0.1514, 0.8201, 0.8726], ["O", 0.1336, 0.4282, 0.7209], ["N", 0.8334, 0.5745, 0.7218], ["Hf", 0.1459, 0.072, 0.8008], ["Sc", 0.5771, 0.7584, 0.8073], ["Hf", 0.8503, 0.5243, 0.933], ["Sc", 0.2431, 0.604, 0.7517], ["Sc", 0.2801, 0.4458, 0.8098], ["O", 0.1749, 0.8408, 0.6635], ["Sc", 0.3196, 0.0206, 0.9366], ["Sc", 0.5787, 0.7848, 0.7432], ["Hf", 0.1892, 0.662, 0.9342], ["O", 0.2888, 0.2575, 0.8287], ["Sc", 0.3129, 0.4732, 0.689], ["N", 0.3614, 0.0438, 0.7157], ["Hf", 0.3, 0.6078, 0.8705], ["O", 0.8142, 0.6562, 0.9618], ["O", 0.3281, 0.6504, 0.9629], ["O", 0.4994, 0.5158, 0.9608], ["O", 0.0105, 0.9985, 0.9638], ["O", 0.2462, 0.7708, 0.7773], ["O", 0.3021, 0.7964, 0.8998], ["O", 0.4962, 0.4969, 0.664], ["O", 0.728, 0.7187, 0.786], ["O", 0.4066, 0.66, 0.7158], ["O", 0.9916, 0.4979, 0.6644], ["Hf", 0.9946, 0.3256, 0.8843], ["O", 0.8382, 0.6566, 0.6623], ["O", 0.5033, 0.0169, 0.9616], ["O", 0.2291, 0.0004, 0.8441], ["N", 0.5886, 0.9645, 0.7162], ["O", 0.4912, 0.9988, 0.6612], ["O", 0.6529, 0.9297, 0.7779], ["O", 0.9764, 0.705, 0.8437], ["O", 0.7724, 0.2673, 0.7189], ["O", 0.6848, 0.5285, 0.9097], ["O", 0.2045, 0.7323, 0.7195], ["O", 0.894, 0.5716, 0.7815], ["O", 0.5706, 0.3572, 0.7785], ["Hf", 0.1826, 0.1387, 0.8716], ["Sc", 0.9581, 0.3193, 0.6919], ["N", 0.3411, 0.0894, 0.7829], ["O", 0.8289, 0.1551, 0.9625], ["O", 0.7157, 0.8251, 0.8424], ["O", 0.0488, 0.8583, 0.7193], ["Sc", 0.8709, 0.7908, 0.8227], ["Hf", 0.6753, 0.1572, 0.9331], ["Hf", 0.2231, 0.9153, 0.7523], ["O", 0.3308, 0.6628, 0.6616], ["O", 0.0016, 0.0027, 0.6647], ["O", 0.6953, 0.3389, 0.9615], ["N", 0.0401, 0.8525, 0.7869], ["Hf", 0.8728, 0.7392, 0.7517], ["O", 0.5048, 0.1528, 0.9107], ["O", 0.2756, 0.2771, 0.7098], ["O", 0.019, 0.6676, 0.9086], ["Sc", 0.673, 0.4979, 0.6885], ["Sc", 0.9498, 0.289, 0.8114], ["Sc", 0.8041, 0.9629, 0.69], ["N", 0.017, 0.1503, 0.8951], ["N", 0.1299, 0.4136, 0.8479], ["O", 0.6593, 0.8303, 0.6615], ["O", 0.1923, 0.834, 0.9622]]}, "definitions": "The barrier for holes is the channel's valence edge less the insulator's, and that for electrons is the insulator's conduction edge less the channel's. By our own rule, the glass's valence edge passes over one filled level for every 20 anions, which in oxides usually puts it 0.2 to 0.7 eV under the highest, and with nitrogen can put it further. Its conduction edge passes over up to as many empty levels that are spread over fewer than ten atoms.", "run_times": ["r²SCAN and HSE06 on the channel's crystal (8 atoms): 8 s on 16 vCPUs (Intel Xeon).", "melt, quench and vibrations of the glass with PET-MAD, 6 runs (101 atoms): 1,598 to 2,360 s each on 4 vCPUs (AMD EPYC).", "r²SCAN relaxation of the glass in the DFT code, 6 runs (101 atoms): 128 to 354 s each on 16 vCPUs (AMD EPYC, Intel Xeon).", "levels of the glass in the DFT code, once with HSE06 and twice with dielectric-dependent PBE0, 6 runs (101 atoms): 364 to 923 s each on 16 vCPUs (AMD EPYC, Intel Xeon).", "melt and quench of the insulator on the channel with PET-MAD, 10 runs (275 atoms): 713 to 1,452 s each on 16 vCPUs (AMD EPYC, Intel Xeon).", "r²SCAN relaxation of the stack in the DFT code, 10 runs (371 atoms): 245 to 715 s each on 16 vCPUs (Intel Xeon)."]}